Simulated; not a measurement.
{"formula": "AgAsSe2", "space_group": "R-3m", "property": "an insulator's quasiparticle gap, with spin–orbit coupling", "method": {"name": "G₀W₀ with spin–orbit coupling, starting from the crystal as relaxed in r²SCAN", "program": "dft", "run_in": "G₀W₀ with spin–orbit coupling", "as_run": ["G₀W₀ from r²SCAN, by the DFT code, on the structure that r²SCAN relaxed in the DFT code, with the screening's full dependence on frequency and without phonons. Each band edge is then moved as spin–orbit coupling moves it in r²SCAN."], "by_quantity": ["band gap, least direct gap: G₀W₀ from r²SCAN, plus r²SCAN's shift by spin–orbit coupling"], "in_general": "One step of many-body perturbation theory corrects the band edges, usually r²SCAN's. With elements beyond Ni, each then moves as spin–orbit coupling moves it in r²SCAN. Excitons and phonons are left out. On 23 heavy-atom crystals it missed measured gaps by 0.2 eV on average and 0.9 at worst, mostly too wide. Beyond those, CsF's was 0.8 too narrow. Those tests extrapolated the basis, where this calculation takes the DFT code's correction for it, and their errors needn't hold where compact d or f levels form a band edge. The DFT code calculates the quasiparticle levels, and r²SCAN's with and without the coupling. Our own scripts extrapolate the first in k-points, apply the DFT code's correction for the incomplete basis, interpolate them onto the crystal's denser bands, and add the coupling's effect.", "caveats": ["No parameter was fitted to measurement, but r²SCAN is G₀W₀'s usual start here because it came nearest to measured gaps in tests, which may have included this crystal."]}, "notes": ["G₀W₀ from r²SCAN, by the DFT code, on the structure that r²SCAN relaxed in the DFT code, with the screening's full dependence on frequency and without phonons. Each band edge is then moved as spin–orbit coupling moves it in r²SCAN."], "caution": "Some of these results are doubtful; see the notes after them.", "values": {"band_gap_by_G₀W₀_plus_r²SCAN's_shift_by_spin–orbit_coupling_in_eV": 0.36, "least_direct_gap_by_G₀W₀_plus_r²SCAN's_shift_by_spin–orbit_coupling_in_eV": 1.08, "excess_of_the_least_direct_gap_over_the_band_gap_by_G₀W₀_plus_r²SCAN's_shift_by_spin–orbit_coupling_in_eV": 0.72}, "structure": {"cell": {"a": 3.892, "c": 19.619}, "sites": [["Ag", "3a", 0, 0, 0], ["As", "3b", 0, 0, 0.5], ["Se", "6c", 0, 0, 0.2454]], "relaxed_in": "r²SCAN", "starting_structure": "a measured one from the Crystallography Open Database"}, "notes_on_the_results": {"notes": ["Band gap in G₀W₀, with spin–orbit coupling: 0.36 eV, indirect, from a point near k = (0.21, 0.21, 0) to the zone-boundary point k = (0, 0, 1.5). The least direct gap is 1.08 eV, at a point near k = (0, 0.18, 0.19). Here k is in the reciprocal axes of the conventional cell. Without the coupling the band gap is 0.37 eV. The steps and the error that follow are of that gap.", "In r²SCAN, G₀W₀'s two edge states lie 0.12 eV apart. With bare exact exchange in place of r²SCAN's exchange and correlation they would lie 4.6 eV apart, so screening takes back 4.2 eV. The quasiparticles' weights Z are 0.76 at the top and 0.77 at the bottom.", "Convergence: 196 k-points, with the screening and the empty bands cut off at 100 eV, give an unconverged 0.15 eV between the final edge states. Extrapolating the mesh, from 64 and 196 points, changes that by −0.01 eV. The DFT code's own correction for the incomplete basis, taken from two further runs on that finer mesh, one without it and one with it and with the program's own choice of bands and screening cutoff, changes those states' separation by +0.22 eV. An edge lies between the mesh's points, where the correction is interpolated. The numerical error is about ±0.25 eV, mostly from the basis. That error's share from the basis isn't measured for this crystal, but is taken as 40% of the correction, and at least 0.25 eV.", "So narrow a gap in r²SCAN screens too strongly, and one step of GW from it is unreliable. The compact d levels of Ag converge very slowly with the basis in GW, so where they form a band edge, the gap rests on the DFT code's correction for that basis, and may be off by a few tenths of an eV."], "on_the_method": {"caveats": ["So narrow a gap in r²SCAN screens too strongly, and one step of GW from it is unreliable. The compact d levels of Ag converge very slowly with the basis in GW, so where they form a band edge, the gap rests on the DFT code's correction for that basis, and may be off by a few tenths of an eV.", "An edge lies between the mesh's points, where the correction is interpolated. The numerical error is about ±0.25 eV, mostly from the basis. That error's share from the basis isn't measured for this crystal, but is taken as 40% of the correction, and at least 0.25 eV."], "uncertainty_of_the_calculation": {"band gap": "0.25 eV"}}}, "run_times": {"this_calculation": ["G₀W₀@r²SCAN quasiparticle energies with their ground state (4 atoms, 64 k-points, 228 bands, 100 eV screening cutoff): 77 s on 4 vCPUs (Intel Xeon).", "G₀W₀@r²SCAN quasiparticle energies with their ground state (4 atoms, 196 k-points, 228 bands, 100 eV screening cutoff): 5.5 min on 16 vCPUs (AMD EPYC).", "G₀W₀@r²SCAN quasiparticle energies without the basis correction, with their ground state (4 atoms, 196 k-points, 228 bands, 100 eV screening cutoff): 2.9 min on 4 vCPUs (Intel Xeon).", "G₀W₀@r²SCAN quasiparticle energies with the basis correction, with their ground state (4 atoms, 196 k-points, 163 bands, 100 eV screening cutoff): 3.4 min on 4 vCPUs (Intel Xeon).", "r²SCAN single point with band energies, 2 runs (4 atoms, 256 k-points): 3 s (bands at 5 k-points) and 5 s (bands at 36 k-points) on 4 vCPUs.", "r²SCAN+SOC single point with band energies (4 atoms, 196 k-points, with a search for the band edges over many further k-points): 48 s on 16 vCPUs (Intel Xeon).", "Together these used 2.2 vCPU-hours."]}}